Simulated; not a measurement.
{"formula": "La2Zr2O7", "space_group": "Fd-3m", "property": "the elastic constants, and the bulk, shear and Young's moduli", "method": {"name": "small strains, starting from the crystal as relaxed in rev-vdW-DF2", "program": "VASP 6.6.1", "run_in": "rev-vdW-DF2", "as_run": ["VASP strained the relaxed crystal, in rev-vdW-DF2."], "in_general": "The cell is strained slightly along each independent direction, its atoms are relaxed, and the elastic constants are read from the stresses, in the ground state's own method and magnetic order. The moduli are Hill's means for a dense polycrystal at 0 K. They say how a perfect crystal gives at first, and nothing of when it yields or breaks. Our DFT code, VASP or ABINIT gives the forces and stresses, and our own scripts fit the constants to them. Outside our DFT code they also relax the atoms, and they correct VASP's stress for its cutoff."}, "notes": ["VASP strained the relaxed crystal, in rev-vdW-DF2."], "structure": {"origin_choice": 2, "cell": {"a": 10.806}, "sites": [["La", "16c", 0, 0, 0], ["Zr", "16d", 0.5, 0.5, 0.5], ["O", "8a", 0.125, 0.125, 0.125], ["O", "48f", 0.4177, 0.125, 0.125]], "relaxed_in": "rev-vdW-DF2", "starting_structure": "a measured one from the Crystallography Open Database"}, "values": {"bulk_modulus_in_GPa": 163, "shear_modulus_in_GPa": 86, "Young's_modulus_in_GPa": 219}, "notes_on_the_results": {"notes": ["Elastic constants in GPa (atoms relaxed under strains of about 1%): C₁₁ = 270, C₁₂ = 109, C₄₄ = 89.4.", "A polycrystal, by Hill's mean: bulk modulus 163 GPa, shear modulus 85.7 GPa, Young's modulus 219 GPa, Poisson's ratio 0.28."]}, "run_times": {"this_calculation": ["The learned potential PET-OMat, finite-difference Hessian to precondition DFT's relaxation, 2 runs (22 atoms): 12 to 14 s each on 4 vCPUs (AMD EPYC).", "VASP, rev-vdW-DF2 relaxation in a fixed cell for the elastic constants, 2 runs (22 atoms, 4×4×4 k-mesh, 2 steps): 5.6 to 7.2 min each on 32 vCPUs.", "Together these used 6.9 vCPU-hours."]}}